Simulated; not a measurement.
{"formula": "Tl2PuO2F4", "space_group": "C2/m", "property": "magnetic ground state among collinear orders", "method": {"name": "r²SCAN", "program": "dft", "known_error": "On compounds of Ce, Yb and the actinides in our tests, it told rightly whether a magnet has a net moment or is an antiferromagnet in 29 of 41, and gave moments to 30 of 43 that have no magnetic order."}, "notes": ["The moments are spins alone, and a site's is that within a sphere whose radius is about 0.4 of its atom's shortest bond.", "The values with spin–orbit coupling rest on a further run, with no atom moved and the spins started along c. All the others leave it out. A small change in an actinide's spin doesn't show that the coupling matters little.", "A partly filled 5f shell has several states in r²SCAN, and a calculation can end in one that is up to 0.1 eV per atom above the lowest, with another gap and another ranking of the magnetic orders.", "The moments on plutonium are the spins alone, without the orbital moment, which opposes the spin and is usually as large or larger. The real moments on plutonium, and their order, may be quite different, or they may vanish.", "r²SCAN puts the filled 5f levels of plutonium too high and the empty ones too low, so the real gap may be much wider than r²SCAN's, as it was by 1.5 to 2 eV in our tests of three dioxides."], "caution": "Some of these results are doubtful; see the notes after them.", "structure": {"cell": {"a": 10.521, "b": 6.439, "c": 4.694, "beta": 90.36}, "sites": [["Tl", "4i", 0.3405, 0, 0.6808], ["Pu", "2a", 0, 0, 0], ["O", "4i", 0.1305, 0, 0.2387], ["F", "8j", 0.0975, 0.2536, 0.7719]], "relaxed_in": "r²SCAN", "starting_structure": "a calculated one from the Alexandria database"}, "values": {"magnetic_order": "ferromagnetic", "kind_of_order_is_decided_in_this_method": false, "net_moment_μB_per_formula_unit": 2.0, "magnetisation_T": 0.15, "site_moments_μB": {"Pu": 1.66, "O": -0.1}, "with_spin_orbit": {"sizes_of_spin_moments_μB": {"Pu": 1.53}, "net_spin_moment_μB_per_formula_unit": 1.87}, "without_it_on_the_same_k_points": {"sizes_of_spin_moments_μB": {"Pu": 1.66}, "net_spin_moment_μB_per_formula_unit": 2.0}, "list_of_orders": [{"order": "spins opposed in none of the Pu–Pu pairs at 4.69 Å and half at 6.17 Å", "energy_meV_per_magnetic_atom": 0.0}, {"order": "parallel spins", "energy_meV_per_magnetic_atom": 0}, {"order": "spins opposed in none of the Pu–Pu pairs at 4.69 Å and all at 6.17 Å", "energy_meV_per_magnetic_atom": 0.1}, {"order": "spins opposed in all of the Pu–Pu pairs at 4.69 Å and none at 6.17 Å", "energy_meV_per_magnetic_atom": 0.1}]}, "ground_state": {"method": "r²SCAN", "program": "dft", "energy_above_hull_meV_per_atom": 29}, "notes_on_the_results": {"notes": ["By their coarse meshes of k-points, the list's energies can be several meV off.", "The lowest orders that were compared lie within 1 meV per magnetic atom of each other, so in this method the crystal would order only below about 10 K, if at all, unless other pairs of spins couple more strongly.", "The magnetic order is undecided, since the lowest states are too close to rank with confidence. One of them has opposed spins and no net moment, and the values are for another.", "This is the lowest state found from seven collinear starts. The list's distances and energies, per Pu, are from rougher runs with fewer k-points, on the structure relaxed from parallel spins. With the full k-points, and relaxed only where that promised a gain, the best other state lies within 0.1 meV per Pu of it. In the rougher runs, an opposed order at +0.2 meV per Pu has a gap in r²SCAN that is 0.05 eV wider than parallel spins'. The list leaves out further states, from +0.2 up."]}}